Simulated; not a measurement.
{"material": "NbGe₂ on AlN(000-1)", "family": "contacts to nitride semiconductors", "design": {"semiconductor": "AlN", "face": "(000-1)", "contact": "NbGe2"}, "name": "NbGe₂ on AlN(000-1)", "semiconductor": "AlN", "semiconductor_face": "(000-1)", "contact": "NbGe2", "contact_structure": "CrSi₂ type", "contact_space_group": "P6_222", "spin": "none, so any magnetic order is left out", "terminating_element": null, "segregated_element": null, "method": "Periodic cells of alternating semiconductor and contact, each with two interfaces and its own orientation of the contact, which takes the strain. The learned potential PET-MAD chose each cell's endings and arrangement. Our DFT code then relaxed all but the semiconductor's middle in r²SCAN (PAW, 480 eV). A barrier joins r²SCAN's Fermi level to the bulk's HSE06 band edges through the electrostatic potential in that middle, with spin–orbit coupling in the valence edge. It is the named face's, and the interface energy is the mean of that face's and the opposite one's. The interface energy is against the bulk semiconductor and the strained contact, whose strain energy is the learned potential's, at the chemical potentials given, which are in the middle of any range that is left free, and against the pure element for any added atoms. That with no reservoir has each cell at the potentials that favour it least, of those that the two crystals allow. A relaxation has settled once its forces are under 0.12 eV/Å and the next step promises under 0.03 eV, or once they are under 0.35 eV/Å and two steps have gained under 0.03 eV.", "check_against_measurements": {"summary": "This method failed its comparison with measurements on such contacts. Against published electron barriers of 13 contacts on GaN and AlN, it was 1.16 eV off (root mean square), though studies of n-type and p-type layers differ by more than that among themselves. Within one study, the difference between two contacts was 1.00 eV off, which is worse than the 0.42 eV of predicting none. AlGaN₂, BN, most compounds and interface energies are unchecked. That comparison came before the search was made to favour stoichiometric faces, and a rerun of most of its cases was still worse than predicting none. The calculated gaps of GaN and AlN are 3.15 and 5.61 eV, against a measured 3.43 (Liu et al., MRS Proceedings) and 6.02 (Physical Review B 82, 075208, 2010). So these values are this method's, and aren't known to be a real contact's.", "properties": {}}, "notes": ["on this polar face the barrier is rough, as the potential's slope in the semiconductor's middle is followed in a straight line to the face", "every interface is clean and at 0 K; the search lets the outer 3 to 4 Å of each crystal mix, which for a reactive metal can take up most or all of the contact, as that may be only 11 Å thick", "the search is short and can miss the lowest arrangement, and the barriers have no image lowering or band bending", "the k-mesh is shifted to leave out the zone's centre, so states at a band's very edge aren't sampled; a negative barrier means that the Fermi level lies in the band, and its size is rough", "VASP supplied the band edges' small steps from the k-mesh to the true extrema, and the spin–orbit shift", "in choosing the cells, any more or less N than a stoichiometric face has was priced at whichever end of the semiconductor's range of chemical potentials favours it least", "the search could add or remove outer atoms, so the element that meets the contact needn't be the one that usually ends this face"], "electron_barrier_eV": 2.57, "hole_barrier_eV": 3.04, "hse06_band_gap_eV": 5.61, "interface_energy_J_per_m2": 2.56, "interface_energy_with_no_reservoir_J_per_m2": 2.68, "values_are": "means over the cells", "cells_without_a_result": 0, "barrier_standard_error_eV": 0.37, "barrier_standard_error_is": "from these cells' scatter", "chemical_potentials_against_the_elements_eV": {"Al": -1.63, "N": -1.63, "Nb": -0.49, "Ge": -0.25}, "cells": [{"contact_face": "(0001)", "contact_strains_percent": [-4.7, -4.7], "area_angstrom2": 58.5, "formula": "Al63Ge40N63Nb23", "electron_barrier_eV": 2.94, "hole_barrier_eV": 2.67, "interface_energy_J_per_m2": 2.56, "rough_electron_barrier_at_the_opposite_face_eV": 2.52, "k_mesh": [4, 4, 1], "largest_force_eV_per_angstrom": 0.072, "relaxation_settled": true, "thickest_mixed_layer_angstrom": 0.0, "contact_atoms": 63, "contact_atoms_over_3.6_angstrom_from_the_semiconductors": 45, "structure_from_the_learned_potential": {"lattice_angstrom": [[-7.765, -2.69, 0.0], [-1.553, -8.069, 0.0], [4.22, 4.906, 39.425]], "species": ["Ge", "Ge", "Ge", "Ge", "Ge", "Ge", "Nb", "Nb", "Nb", "Nb", "Nb", "Nb", "Ge", "Ge", "Ge", "Ge", "Ge", "Ge", "Al", "Al", "Al", "Al", "Al", "Al", "Al", "N", "N", "N", "N", "N", "N", "N", "Al", "Al", "Al", "Al", "Al", "Al", "Al", "N", "N", "N", "N", "N", "N", "N", "Al", "Al", "Al", "Al", "Al", "Al", "Al", "N", "N", "N", "N", "N", "N", "N", "Al", "Al", "Al", "Al", "Al", "Al", "Al", "N", "N", "N", "N", "N", "N", "N", "Al", "Al", "Al", "Al", "Al", "Al", "Al", "N", "N", "N", "N", "N", "N", "N", "Al", "Al", "Al", "Al", "Al", "Al", "Al", "N", "N", "N", "N", "N", "N", "N", "Al", "Al", "Al", "Al", "Al", "Al", "Al", "N", "N", "N", "N", "N", "N", "N", "Al", "Al", "Al", "Al", "Al", "Al", "Al", "N", "N", "N", "N", "N", "N", "N", "Al", "Al", "Al", "Al", "Al", "Al", "Al", "N", "N", "N", "N", "N", "N", "N", "Nb", "Nb", "Ge", "Nb", "Nb", "Ge", "Nb", "Ge", "Ge", "Ge", "Ge", "Ge", "Ge", "Ge", "Nb", "Ge", "Nb", "Nb", "Nb", "Nb", "Nb", "Ge", "Ge", "Ge", "Ge", "Ge", "Ge", "Ge", "Ge", "Ge", "Nb", "Nb", "Nb", "Ge", "Ge", "Ge", "Ge", "Ge", "Ge", "Nb", "Nb", "Nb", "Ge", "Ge", "Ge"], "cartesian_positions_angstrom": [[-6.576, -4.442, -15.207], [-7.08, -7.216, -15.215], [-3.964, -3.633, -15.16], [-1.936, -5.354, -15.168], [-5.038, -8.957, -15.167], [-2.404, -8.098, -15.165], [-1.396, -2.69, -15.24], [-4.506, -6.281, -15.192], [-7.604, -9.869, -15.162], [-6.848, -5.822, -13.045], [-3.674, -2.25, -12.922], [-2.186, -6.722, -12.928], [-4.785, -7.643, -12.843], [-1.639, -4.007, -12.815], [-1.108, -1.352, -12.824], [-7.351, -8.487, -12.799], [-4.278, -4.994, -12.711], [-6.267, -3.109, -12.66], [-1.531, -2.687, -10.312], [-6.204, -5.385, -10.282], [-3.1, -5.396, -10.263], [-9.285, -10.742, -10.261], [-4.706, -2.71, -10.243], [-4.666, -8.05, -10.236], [-7.762, -8.082, -10.206], [-3.111, -1.798, -9.751], [-1.553, -4.476, -9.694], [-7.764, -4.468, -9.68], [-3.098, -7.185, -9.68], [-4.655, -4.494, -9.663], [-6.212, -7.176, -9.65], [-7.759, -9.859, -9.609], [-3.106, -1.8, -7.764], [-7.765, -4.48, -7.749], [-1.556, -4.477, -7.746], [-4.66, -4.489, -7.74], [-3.097, -7.178, -7.736], [-6.214, -7.167, -7.73], [-7.764, -9.864, -7.709], [-1.556, -2.686, -7.191], [-4.656, -8.078, -7.193], [-3.103, -5.383, -7.183], [-4.648, -2.693, -7.178], [-6.214, -5.377, -7.173], [-7.77, -8.062, -7.174], [-0.001, -0.005, -7.166], [-7.766, -8.066, -5.259], [-6.212, -5.378, -5.26], [-4.653, -2.691, -5.261], [-4.657, -8.073, -5.266], [-3.105, -5.38, -5.263], [-1.554, -2.688, -5.268], [-0.001, -0.004, -5.256], [-1.555, -4.482, -4.69], [-7.767, -4.486, -4.687], [-7.763, -9.864, -4.692], [-6.21, -7.174, -4.692], [-4.658, -4.484, -4.689], [-3.104, -1.794, -4.689], [-3.108, -7.174, -4.69], [-1.553, -4.483, -2.781], [-7.765, -4.483, -2.781], [-7.765, -9.863, -2.781], [-6.212, -7.173, -2.781], [-4.659, -4.483, -2.781], [-3.106, -1.793, -2.781], [-3.106, -7.173, -2.781], [-7.765, -8.069, -2.193], [-6.212, -5.38, -2.193], [-4.659, -2.69, -2.193], [-4.659, -8.069, -2.193], [-3.106, -5.38, -2.193], [-1.553, -2.69, -2.193], [0.0, 0.0, -2.193], [-7.765, -8.069, -0.294], [-6.212, -5.38, -0.294], [-4.659, -2.69, -0.294], [-4.659, -8.069, -0.294], [-3.106, -5.38, -0.294], [-1.553, -2.69, -0.294], [0.0, 0.0, -0.294], [-1.553, -4.483, 0.294], [-7.765, -4.483, 0.294], [-7.765, -9.863, 0.294], [-6.212, -7.173, 0.294], [-4.659, -4.483, 0.294], [-3.106, -1.793, 0.294], [-3.106, -7.173, 0.294], [-1.553, -4.483, 2.193], [-7.765, -4.483, 2.193], [-7.765, -9.863, 2.193], [-6.212, -7.173, 2.193], [-4.659, -4.483, 2.193], [-3.106, -1.793, 2.193], [-3.106, -7.173, 2.193], [-7.765, -8.069, 2.781], [-6.212, -5.38, 2.781], [-4.659, -2.69, 2.781], [-4.659, -8.069, 2.781], [-3.106, -5.38, 2.781], [-1.553, -2.69, 2.781], [0.0, 0.0, 2.781], [-7.762, -8.061, 4.676], [-6.204, -5.385, 4.677], [-4.652, -2.688, 4.671], [-4.666, -8.073, 4.676], [-3.109, -5.375, 4.67], [-1.554, -2.696, 4.67], [0.0, -0.0, 4.688], [-1.56, -4.485, 5.292], [-7.765, -4.504, 5.259], [-7.748, -9.853, 5.259], [-6.211, -7.174, 5.3], [-4.656, -4.476, 5.292], [-3.1, -1.799, 5.293], [-3.123, -7.163, 5.26], [-7.758, -4.515, 7.138], [-7.744, -9.84, 7.138], [-3.137, -7.164, 7.139], [-1.567, -4.482, 7.187], [-4.651, -4.469, 7.187], [-3.097, -1.805, 7.19], [-6.21, -7.175, 7.204], [-1.555, -8.071, 7.585], [-6.19, -5.368, 7.789], [-7.785, -8.058, 7.792], [-4.656, -8.094, 7.799], [-4.658, -2.676, 7.823], [-3.115, -5.383, 7.826], [-1.543, -2.698, 7.829], [-1.555, -8.073, 9.394], [-6.179, -5.342, 9.679], [-7.816, -8.063, 9.686], [-4.632, -8.12, 9.697], [-4.743, -2.644, 9.721], [-3.1, -5.463, 9.727], [-1.478, -2.649, 9.732], [-6.21, -7.175, 10.171], [-7.905, -9.86, 10.194], [-7.693, -4.376, 10.202], [-3.038, -7.282, 10.208], [-4.633, -4.442, 10.422], [-3.09, -1.845, 10.43], [-1.597, -4.475, 10.437], [-3.138, -3.578, 11.942], [-7.766, -2.681, 12.008], [-6.167, -7.216, 12.175], [-8.735, -7.936, 12.699], [-5.654, -4.586, 12.695], [-3.452, -6.256, 12.749], [-2.728, -0.941, 12.756], [-5.3, -1.941, 12.768], [-0.632, -2.503, 12.792], [-6.83, -3.514, 14.814], [-2.169, -4.424, 14.849], [-4.682, -5.46, 14.984], [-7.784, -8.992, 15.002], [-5.236, -8.057, 15.017], [-7.274, -6.283, 15.021], [-1.62, -1.821, 15.036], [-4.167, -2.733, 15.056], [-2.596, -7.198, 15.064], [-3.388, -4.959, 17.293], [-6.495, -8.541, 17.334], [-0.282, -1.37, 17.3], [-5.505, -3.166, 17.288], [-0.837, -4.061, 17.271], [-3.944, -7.64, 17.306], [-9.05, -9.452, 17.314], [-2.857, -2.292, 17.334], [-5.962, -5.859, 17.304], [-3.669, -6.314, 19.606], [-5.223, -1.844, 19.608], [-0.561, -2.739, 19.598], [-5.715, -4.512, 19.624], [-1.056, -5.407, 19.62], [-2.608, -0.925, 19.622], [-3.098, -3.612, 19.619], [-6.205, -7.186, 19.628], [-7.759, -2.713, 19.614], [-4.686, -5.433, 21.94], [-7.803, -9.029, 21.925], [-1.58, -1.856, 21.927], [-2.609, -7.201, 21.909], [-4.167, -2.722, 21.914], [-7.271, -6.305, 21.928], [-2.086, -4.491, 21.941], [-5.18, -8.07, 21.928], [-6.744, -3.591, 21.934]]}, "structure_relaxed_in_r2scan": {"lattice_angstrom": [[-7.765, -2.69, 0.0], [-1.553, -8.069, 0.0], [4.134, 4.972, 39.506]], "species": ["Ge", "Ge", "Ge", "Ge", "Ge", "Ge", "Nb", "Nb", "Nb", "Nb", "Nb", "Nb", "Ge", "Ge", "Ge", "Ge", "Ge", "Ge", "Al", "Al", "Al", "Al", "Al", "Al", "Al", "N", "N", "N", "N", "N", "N", "N", "Al", "Al", "Al", "Al", "Al", "Al", "Al", "N", "N", "N", "N", "N", "N", "N", "Al", "Al", "Al", "Al", "Al", "Al", "Al", "N", "N", "N", "N", "N", "N", "N", "Al", "Al", "Al", "Al", "Al", "Al", "Al", "N", "N", "N", "N", "N", "N", "N", "Al", "Al", "Al", "Al", "Al", "Al", "Al", "N", "N", "N", "N", "N", "N", "N", "Al", "Al", "Al", "Al", "Al", "Al", "Al", "N", "N", "N", "N", "N", "N", "N", "Al", "Al", "Al", "Al", "Al", "Al", "Al", "N", "N", "N", "N", "N", "N", "N", "Al", "Al", "Al", "Al", "Al", "Al", "Al", "N", "N", "N", "N", "N", "N", "N", "Al", "Al", "Al", "Al", "Al", "Al", "Al", "N", "N", "N", "N", "N", "N", "N", "Nb", "Nb", "Ge", "Nb", "Nb", "Ge", "Nb", "Ge", "Ge", "Ge", "Ge", "Ge", "Ge", "Ge", "Nb", "Ge", "Nb", "Nb", "Nb", "Nb", "Nb", "Ge", "Ge", "Ge", "Ge", "Ge", "Ge", "Ge", "Ge", "Ge", "Nb", "Nb", "Nb", "Ge", "Ge", "Ge", "Ge", "Ge", "Ge", "Nb", "Nb", "Nb", "Ge", "Ge", "Ge"], "cartesian_positions_angstrom": [[-6.522, -4.464, -15.312], [-7.035, -7.256, -15.286], [-3.927, -3.678, -15.219], [-1.9, -5.338, -15.264], [-5.0, -8.964, -15.196], [-2.376, -8.162, -15.247], [-1.353, -2.716, -15.342], [-4.443, -6.322, -15.21], [-7.589, -9.892, -15.048], [-6.771, -5.802, -13.195], [-3.689, -2.28, -13.046], [-2.088, -6.774, -13.126], [-4.75, -7.626, -12.782], [-1.558, -4.001, -12.955], [-1.114, -1.398, -12.924], [-7.326, -8.473, -12.663], [-4.162, -5.042, -12.732], [-6.282, -3.224, -12.48], [-1.522, -2.69, -10.34], [-6.208, -5.356, -10.318], [-3.13, -5.386, -10.274], [-9.268, -10.734, -10.273], [-4.736, -2.686, -10.279], [-4.673, -8.044, -10.259], [-7.748, -8.101, -10.209], [-3.108, -1.802, -9.758], [-1.559, -4.483, -9.713], [-7.777, -4.472, -9.67], [-3.098, -7.18, -9.679], [-4.664, -4.474, -9.648], [-6.215, -7.154, -9.647], [-7.768, -9.851, -9.553], [-3.11, -1.8, -7.797], [-7.771, -4.478, -7.77], [-1.561, -4.478, -7.781], [-4.667, -4.479, -7.756], [-3.1, -7.176, -7.763], [-6.217, -7.159, -7.751], [-7.768, -9.859, -7.699], [-1.563, -2.689, -7.19], [-4.661, -8.076, -7.192], [-3.108, -5.38, -7.182], [-4.646, -2.687, -7.162], [-6.219, -5.37, -7.164], [-7.775, -8.05, -7.16], [-0.01, -0.004, -7.151], [-7.77, -8.06, -5.264], [-6.215, -5.375, -5.267], [-4.652, -2.688, -5.264], [-4.661, -8.072, -5.278], [-3.108, -5.379, -5.275], [-1.558, -2.688, -5.28], [-0.007, -0.003, -5.26], [-1.559, -4.479, -4.681], [-7.77, -4.486, -4.679], [-7.766, -9.86, -4.685], [-6.21, -7.172, -4.684], [-4.659, -4.482, -4.682], [-3.104, -1.79, -4.681], [-3.112, -7.171, -4.683], [-1.553, -4.483, -2.781], [-7.765, -4.483, -2.781], [-7.765, -9.863, -2.781], [-6.212, -7.173, -2.781], [-4.659, -4.483, -2.781], [-3.106, -1.793, -2.781], [-3.106, -7.173, -2.781], [-7.765, -8.069, -2.193], [-6.212, -5.38, -2.193], [-4.659, -2.69, -2.193], [-4.659, -8.069, -2.193], [-3.106, -5.38, -2.193], [-1.553, -2.69, -2.193], [0.0, 0.0, -2.193], [-7.765, -8.069, -0.294], [-6.212, -5.38, -0.294], [-4.659, -2.69, -0.294], [-4.659, -8.069, -0.294], [-3.106, -5.38, -0.294], [-1.553, -2.69, -0.294], [0.0, 0.0, -0.294], [-1.553, -4.483, 0.294], [-7.765, -4.483, 0.294], [-7.765, -9.863, 0.294], [-6.212, -7.173, 0.294], [-4.659, -4.483, 0.294], [-3.106, -1.793, 0.294], [-3.106, -7.173, 0.294], [-1.553, -4.483, 2.193], [-7.765, -4.483, 2.193], [-7.765, -9.863, 2.193], [-6.212, -7.173, 2.193], [-4.659, -4.483, 2.193], [-3.106, -1.793, 2.193], [-3.106, -7.173, 2.193], [-7.765, -8.069, 2.781], [-6.212, -5.38, 2.781], [-4.659, -2.69, 2.781], [-4.659, -8.069, 2.781], [-3.106, -5.38, 2.781], [-1.553, -2.69, 2.781], [0.0, 0.0, 2.781], [-7.76, -8.063, 4.684], [-6.202, -5.388, 4.683], [-4.649, -2.69, 4.678], [-4.662, -8.074, 4.683], [-3.107, -5.377, 4.677], [-1.551, -2.699, 4.677], [0.004, -0.003, 4.698], [-1.556, -4.488, 5.28], [-7.76, -4.506, 5.251], [-7.744, -9.855, 5.251], [-6.207, -7.176, 5.29], [-4.654, -4.48, 5.28], [-3.095, -1.8, 5.277], [-3.118, -7.166, 5.251], [-7.753, -4.521, 7.144], [-7.735, -9.843, 7.145], [-3.129, -7.168, 7.144], [-1.561, -4.488, 7.188], [-4.646, -4.477, 7.186], [-3.088, -1.809, 7.183], [-6.203, -7.179, 7.209], [-1.546, -8.076, 7.567], [-6.187, -5.376, 7.775], [-7.776, -8.06, 7.774], [-4.648, -8.098, 7.775], [-4.646, -2.685, 7.786], [-3.109, -5.387, 7.799], [-1.54, -2.703, 7.798], [-1.541, -8.08, 9.387], [-6.185, -5.338, 9.692], [-7.818, -8.078, 9.694], [-4.612, -8.129, 9.696], [-4.722, -2.657, 9.703], [-3.095, -5.456, 9.725], [-1.486, -2.662, 9.724], [-6.195, -7.187, 10.15], [-7.877, -9.883, 10.152], [-7.715, -4.379, 10.174], [-3.019, -7.275, 10.177], [-4.632, -4.45, 10.374], [-3.088, -1.845, 10.386], [-1.589, -4.476, 10.388], [-3.166, -3.57, 11.975], [-7.822, -2.68, 12.005], [-6.138, -7.254, 12.122], [-8.755, -7.883, 12.767], [-5.714, -4.577, 12.731], [-3.481, -6.223, 12.778], [-2.776, -0.947, 12.782], [-5.367, -1.932, 12.742], [-0.665, -2.477, 12.823], [-6.883, -3.466, 14.797], [-2.237, -4.373, 14.84], [-4.744, -5.416, 14.986], [-7.821, -8.965, 15.007], [-5.29, -8.008, 14.991], [-7.342, -6.253, 15.074], [-1.668, -1.767, 15.048], [-4.219, -2.703, 15.097], [-2.648, -7.15, 15.102], [-3.44, -4.924, 17.29], [-6.535, -8.516, 17.351], [-0.333, -1.334, 17.323], [-5.569, -3.134, 17.297], [-0.902, -4.027, 17.282], [-3.997, -7.599, 17.316], [-9.093, -9.406, 17.328], [-2.903, -2.253, 17.347], [-6.011, -5.825, 17.322], [-3.708, -6.277, 19.61], [-5.271, -1.809, 19.612], [-0.607, -2.707, 19.616], [-5.764, -4.48, 19.653], [-1.101, -5.368, 19.644], [-2.656, -0.892, 19.636], [-3.156, -3.579, 19.62], [-6.264, -7.146, 19.631], [-7.816, -2.673, 19.609], [-4.726, -5.378, 21.997], [-7.868, -8.984, 21.948], [-1.632, -1.807, 21.962], [-2.651, -7.159, 21.9], [-4.209, -2.686, 21.908], [-7.324, -6.272, 21.94], [-2.136, -4.476, 22.009], [-5.216, -8.043, 21.935], [-6.784, -3.564, 21.967]]}}, {"contact_face": "(0001)", "contact_strains_percent": [-4.7, -4.7], "area_angstrom2": 58.5, "formula": "Al63Ge47N63Nb23", "electron_barrier_eV": 2.2, "hole_barrier_eV": 3.41, "interface_energy_J_per_m2": 2.57, "rough_electron_barrier_at_the_opposite_face_eV": 2.55, "k_mesh": [4, 4, 1], "largest_force_eV_per_angstrom": 0.07, "relaxation_settled": true, "thickest_mixed_layer_angstrom": 0.0, "contact_atoms": 70, "contact_atoms_over_3.6_angstrom_from_the_semiconductors": 54, "structure_from_the_learned_potential": {"lattice_angstrom": [[6.212, 5.38, 0.0], [-7.765, 2.69, 0.0], [-1.186, 2.678, 41.408]], "species": ["Ge", "Ge", "Ge", "Ge", "Ge", "Ge", "Nb", "Nb", "Nb", "Nb", "Nb", "Nb", "Ge", "Ge", "Ge", "Ge", "Ge", "Ge", "Al", "Al", "Al", "Al", "Al", "Al", "Al", "N", "N", "N", "N", "N", "N", "N", "Al", "Al", "Al", "Al", "Al", "Al", "Al", "N", "N", "N", "N", "N", "N", "N", "Al", "Al", "Al", "Al", "Al", "Al", "Al", "N", "N", "N", "N", "N", "N", "N", "Al", "Al", "Al", "Al", "Al", "Al", "Al", "N", "N", "N", "N", "N", "N", "N", "Al", "Al", "Al", "Al", "Al", "Al", "Al", "N", "N", "N", "N", "N", "N", "N", "Al", "Al", "Al", "Al", "Al", "Al", "Al", "N", "N", "N", "N", "N", "N", "N", "Al", "Al", "Al", "Al", "Al", "Al", "Al", "N", "N", "N", "N", "N", "N", "N", "Al", "Al", "Al", "Al", "Al", "Al", "Al", "N", "N", "N", "N", "N", "N", "N", "Al", "Al", "Al", "Al", "Al", "Al", "Al", "N", "N", "N", "N", "N", "N", "N", "Ge", "Ge", "Ge", "Ge", "Ge", "Nb", "Nb", "Nb", "Nb", "Ge", "Nb", "Ge", "Ge", "Ge", "Ge", "Ge", "Ge", "Ge", "Ge", "Nb", "Nb", "Nb", "Ge", "Ge", "Ge", "Ge", "Ge", "Ge", "Ge", "Ge", "Ge", "Nb", "Nb", "Nb", "Ge", "Ge", "Ge", "Ge", "Ge", "Ge", "Nb", "Nb", "Nb", "Ge", "Ge", "Ge", "Nb", "Nb", "Nb", "Ge", "Ge", "Ge"], "cartesian_positions_angstrom": [[-1.223, 3.653, -15.202], [-0.637, 0.889, -15.213], [-5.869, 2.732, -15.167], [0.903, 5.386, -15.169], [3.434, 4.512, -15.167], [-3.755, 4.475, -15.148], [1.395, 2.719, -15.238], [-3.26, 1.811, -15.187], [-1.712, 6.298, -15.156], [-0.912, 2.274, -13.045], [0.641, 6.753, -12.931], [3.678, 3.16, -12.909], [1.647, 1.398, -12.817], [3.25, 5.837, -12.84], [1.107, 4.056, -12.829], [5.801, 4.985, -12.794], [-3.493, 3.102, -12.708], [-1.488, 4.988, -12.658], [1.526, 2.692, -10.319], [-1.558, 2.686, -10.282], [-0.031, 5.399, -10.26], [-4.663, 2.675, -10.259], [-3.054, 5.359, -10.241], [3.115, 5.401, -10.24], [-1.556, 8.058, -10.206], [3.11, 3.581, -9.763], [-6.211, 3.596, -9.695], [0.0, 3.604, -9.679], [-3.107, 3.576, -9.662], [1.546, 6.264, -9.681], [-1.553, 0.895, -9.648], [-1.556, 6.281, -9.607], [3.106, 3.58, -7.767], [-0.001, 3.59, -7.749], [-6.209, 3.593, -7.747], [-3.105, 3.581, -7.74], [1.544, 6.272, -7.736], [-1.551, 0.902, -7.729], [-1.553, 6.276, -7.708], [1.557, 2.694, -7.193], [3.103, 5.37, -7.194], [-4.662, 2.686, -7.183], [-3.116, 5.378, -7.18], [0.006, 0.008, -7.172], [-1.55, 2.693, -7.172], [0.001, 5.376, -7.164], [-4.659, 2.69, -5.264], [-3.111, 5.378, -5.262], [-1.551, 2.691, -5.26], [0.002, 5.376, -5.255], [0.002, 0.004, -5.258], [1.555, 2.692, -5.269], [3.105, 5.375, -5.266], [-6.21, 3.589, -4.69], [3.104, 3.586, -4.688], [-3.107, 3.585, -4.689], [-1.555, 6.276, -4.692], [-1.556, 0.895, -4.692], [0.002, 3.583, -4.687], [1.555, 6.276, -4.69], [-6.212, 3.586, -2.781], [3.106, 3.586, -2.781], [-3.106, 3.586, -2.781], [-1.553, 6.276, -2.781], [-1.553, 0.897, -2.781], [0.0, 3.586, -2.781], [1.553, 6.276, -2.781], [-4.659, 2.69, -2.193], [-3.106, 5.38, -2.193], [-1.553, 2.69, -2.193], [0.0, 5.38, -2.193], [0.0, 0.0, -2.193], [1.553, 2.69, -2.193], [3.106, 5.38, -2.193], [-4.659, 2.69, -0.294], [-3.106, 5.38, -0.294], [-1.553, 2.69, -0.294], [0.0, 5.38, -0.294], [0.0, 0.0, -0.294], [1.553, 2.69, -0.294], [3.106, 5.38, -0.294], [-6.212, 3.586, 0.294], [3.106, 3.586, 0.294], [-3.106, 3.586, 0.294], [-1.553, 6.276, 0.294], [-1.553, 0.897, 0.294], [0.0, 3.586, 0.294], [1.553, 6.276, 0.294], [-6.212, 3.586, 2.193], [3.106, 3.586, 2.193], [-3.106, 3.586, 2.193], [-1.553, 6.276, 2.193], [-1.553, 0.897, 2.193], [0.0, 3.586, 2.193], [1.553, 6.276, 2.193], [-4.659, 2.69, 2.781], [-3.106, 5.38, 2.781], [-1.553, 2.69, 2.781], [0.0, 5.38, 2.781], [0.0, 0.0, 2.781], [1.553, 2.69, 2.781], [3.106, 5.38, 2.781], [-4.658, 2.691, 4.674], [-3.106, 5.38, 4.674], [-1.55, 2.69, 4.674], [0.001, 5.378, 4.67], [0.001, -0.001, 4.675], [1.553, 2.691, 4.669], [3.105, 5.38, 4.673], [-6.213, 3.591, 5.28], [3.102, 3.586, 5.281], [-3.104, 3.586, 5.28], [-1.55, 6.272, 5.282], [-1.554, 0.896, 5.28], [0.003, 3.587, 5.288], [1.549, 6.275, 5.281], [-6.213, 3.594, 7.163], [-3.102, 3.587, 7.164], [1.546, 6.274, 7.164], [3.097, 3.588, 7.165], [-1.554, 0.898, 7.166], [-1.546, 6.27, 7.168], [0.006, 3.587, 7.175], [-4.663, 2.69, 7.764], [-1.549, 8.065, 7.764], [-3.113, 5.387, 7.767], [-1.544, 2.693, 7.783], [3.099, 5.38, 7.776], [0.006, 5.372, 7.816], [1.553, 2.692, 7.822], [-4.661, 2.706, 9.632], [6.194, 5.374, 9.633], [-3.121, 5.38, 9.64], [3.112, 5.399, 9.651], [-1.538, 2.678, 9.664], [0.012, 5.352, 9.709], [1.548, 2.698, 9.716], [-3.108, 3.606, 10.201], [-1.561, 6.246, 10.235], [-6.221, 3.576, 10.254], [-1.55, 0.884, 10.235], [1.563, 6.296, 10.273], [3.1, 3.606, 10.292], [0.003, 3.572, 10.376], [-2.928, 3.331, 12.169], [-1.656, 6.456, 12.186], [-6.445, 3.283, 12.198], [1.709, 6.703, 12.21], [3.45, 3.935, 12.234], [-1.464, 0.902, 12.41], [-0.296, 3.246, 12.474], [-2.095, 4.944, 14.504], [2.525, 5.831, 14.637], [3.046, 3.041, 14.554], [0.983, 1.353, 14.72], [-1.621, 2.263, 14.678], [-4.227, 3.154, 14.66], [-0.04, 6.743, 14.712], [5.127, 4.914, 14.714], [0.539, 4.099, 14.717], [-0.84, 4.479, 16.925], [-5.467, 3.576, 16.997], [3.828, 5.346, 16.952], [-1.357, 7.19, 17.028], [1.769, 3.594, 16.99], [-2.888, 2.702, 16.996], [1.244, 6.324, 16.975], [-3.404, 5.405, 16.932], [-0.32, 1.839, 16.976], [-2.414, 6.286, 19.297], [0.697, 2.708, 19.286], [-3.958, 1.808, 19.294], [2.83, 4.482, 19.295], [-1.83, 3.593, 19.296], [-6.486, 2.697, 19.302], [0.207, 5.39, 19.281], [-4.448, 4.493, 19.297], [-1.347, 0.908, 19.282], [0.45, 4.026, 21.597], [-4.209, 3.132, 21.602], [5.107, 4.925, 21.598], [-0.024, 6.752, 21.598], [3.08, 3.17, 21.606], [-1.577, 2.27, 21.601], [2.541, 5.84, 21.601], [-2.119, 4.944, 21.608], [0.987, 1.358, 21.602], [-0.825, 4.458, 23.903], [-5.479, 3.568, 23.919], [3.834, 5.363, 23.931], [-1.342, 7.186, 23.898], [1.764, 3.597, 23.907], [-2.896, 2.696, 23.902], [1.249, 6.318, 23.904], [-3.414, 5.42, 23.925], [-0.308, 1.824, 23.931]]}, "structure_relaxed_in_r2scan": {"lattice_angstrom": [[6.212, 5.38, 0.0], [-7.765, 2.69, 0.0], [-1.169, 2.761, 41.425]], "species": ["Ge", "Ge", "Ge", "Ge", "Ge", "Ge", "Nb", "Nb", "Nb", "Nb", "Nb", "Nb", "Ge", "Ge", "Ge", "Ge", "Ge", "Ge", "Al", "Al", "Al", "Al", "Al", "Al", "Al", "N", "N", "N", "N", "N", "N", "N", "Al", "Al", "Al", "Al", "Al", "Al", "Al", "N", "N", "N", "N", "N", "N", "N", "Al", "Al", "Al", "Al", "Al", "Al", "Al", "N", "N", "N", "N", "N", "N", "N", "Al", "Al", "Al", "Al", "Al", "Al", "Al", "N", "N", "N", "N", "N", "N", "N", "Al", "Al", "Al", "Al", "Al", "Al", "Al", "N", "N", "N", "N", "N", "N", "N", "Al", "Al", "Al", "Al", "Al", "Al", "Al", "N", "N", "N", "N", "N", "N", "N", "Al", "Al", "Al", "Al", "Al", "Al", "Al", "N", "N", "N", "N", "N", "N", "N", "Al", "Al", "Al", "Al", "Al", "Al", "Al", "N", "N", "N", "N", "N", "N", "N", "Al", "Al", "Al", "Al", "Al", "Al", "Al", "N", "N", "N", "N", "N", "N", "N", "Ge", "Ge", "Ge", "Ge", "Ge", "Nb", "Nb", "Nb", "Nb", "Ge", "Nb", "Ge", "Ge", "Ge", "Ge", "Ge", "Ge", "Ge", "Ge", "Nb", "Nb", "Nb", "Ge", "Ge", "Ge", "Ge", "Ge", "Ge", "Ge", "Ge", "Ge", "Nb", "Nb", "Nb", "Ge", "Ge", "Ge", "Ge", "Ge", "Ge", "Nb", "Nb", "Nb", "Ge", "Ge", "Ge", "Nb", "Nb", "Nb", "Ge", "Ge", "Ge"], "cartesian_positions_angstrom": [[-1.252, 3.579, -15.293], [-0.664, 0.797, -15.256], [-5.905, 2.678, -15.219], [0.887, 5.29, -15.222], [3.409, 4.448, -15.19], [-3.777, 4.381, -15.202], [1.357, 2.638, -15.306], [-3.289, 1.728, -15.198], [-1.721, 6.21, -15.066], [-0.976, 2.243, -13.17], [0.593, 6.662, -13.063], [3.678, 3.054, -13.04], [1.598, 1.393, -12.882], [3.239, 5.79, -12.797], [1.077, 3.942, -12.882], [5.788, 4.913, -12.688], [-3.581, 2.964, -12.715], [-1.477, 4.898, -12.509], [1.529, 2.692, -10.354], [-1.546, 2.713, -10.331], [-0.054, 5.399, -10.266], [-4.633, 2.69, -10.265], [-3.033, 5.38, -10.279], [3.112, 5.417, -10.263], [-1.564, 8.032, -10.223], [3.113, 3.591, -9.757], [-6.206, 3.586, -9.71], [0.016, 3.599, -9.666], [-3.096, 3.594, -9.649], [1.537, 6.274, -9.677], [-1.547, 0.913, -9.659], [-1.553, 6.286, -9.553], [3.11, 3.585, -7.802], [0.005, 3.594, -7.772], [-6.207, 3.594, -7.782], [-3.097, 3.592, -7.759], [1.544, 6.276, -7.76], [-1.546, 0.911, -7.76], [-1.552, 6.282, -7.7], [1.564, 2.694, -7.19], [3.108, 5.378, -7.194], [-4.658, 2.692, -7.182], [-3.12, 5.384, -7.161], [0.008, 0.021, -7.158], [-1.546, 2.699, -7.165], [0.007, 5.377, -7.149], [-4.658, 2.693, -5.276], [-3.114, 5.383, -5.266], [-1.55, 2.694, -5.269], [0.005, 5.378, -5.26], [0.004, 0.011, -5.265], [1.558, 2.693, -5.282], [3.108, 5.379, -5.281], [-6.206, 3.592, -4.68], [3.103, 3.592, -4.679], [-3.106, 3.588, -4.68], [-1.553, 6.28, -4.682], [-1.555, 0.899, -4.681], [0.005, 3.584, -4.677], [1.558, 6.28, -4.682], [-6.212, 3.586, -2.781], [3.106, 3.586, -2.781], [-3.106, 3.586, -2.781], [-1.553, 6.276, -2.781], [-1.553, 0.897, -2.781], [0.0, 3.586, -2.781], [1.553, 6.276, -2.781], [-4.659, 2.69, -2.193], [-3.106, 5.38, -2.193], [-1.553, 2.69, -2.193], [0.0, 5.38, -2.193], [0.0, 0.0, -2.193], [1.553, 2.69, -2.193], [3.106, 5.38, -2.193], [-4.659, 2.69, -0.294], [-3.106, 5.38, -0.294], [-1.553, 2.69, -0.294], [0.0, 5.38, -0.294], [0.0, 0.0, -0.294], [1.553, 2.69, -0.294], [3.106, 5.38, -0.294], [-6.212, 3.586, 0.294], [3.106, 3.586, 0.294], [-3.106, 3.586, 0.294], [-1.553, 6.276, 0.294], [-1.553, 0.897, 0.294], [0.0, 3.586, 0.294], [1.553, 6.276, 0.294], [-6.212, 3.586, 2.193], [3.106, 3.586, 2.193], [-3.106, 3.586, 2.193], [-1.553, 6.276, 2.193], [-1.553, 0.897, 2.193], [0.0, 3.586, 2.193], [1.553, 6.276, 2.193], [-4.659, 2.69, 2.781], [-3.106, 5.38, 2.781], [-1.553, 2.69, 2.781], [0.0, 5.38, 2.781], [0.0, 0.0, 2.781], [1.553, 2.69, 2.781], [3.106, 5.38, 2.781], [-4.659, 2.69, 4.682], [-3.105, 5.378, 4.682], [-1.551, 2.689, 4.682], [0.001, 5.377, 4.677], [-0.0, -0.002, 4.682], [1.552, 2.691, 4.675], [3.104, 5.379, 4.68], [-6.213, 3.591, 5.269], [3.102, 3.585, 5.269], [-3.104, 3.585, 5.271], [-1.548, 6.272, 5.272], [-1.554, 0.895, 5.27], [0.004, 3.586, 5.278], [1.549, 6.275, 5.271], [-6.215, 3.593, 7.165], [-3.099, 3.586, 7.172], [1.546, 6.271, 7.169], [3.097, 3.587, 7.166], [-1.554, 0.896, 7.171], [-1.543, 6.269, 7.172], [0.006, 3.584, 7.18], [-4.664, 2.691, 7.74], [-1.55, 8.064, 7.744], [-3.112, 5.389, 7.74], [-1.543, 2.69, 7.761], [3.099, 5.378, 7.754], [0.007, 5.37, 7.796], [1.554, 2.687, 7.796], [-4.658, 2.704, 9.625], [6.193, 5.371, 9.635], [-3.113, 5.384, 9.627], [3.105, 5.39, 9.652], [-1.534, 2.681, 9.674], [0.015, 5.355, 9.719], [1.547, 2.691, 9.715], [-3.106, 3.61, 10.143], [-1.557, 6.253, 10.203], [-6.221, 3.567, 10.227], [-1.559, 0.879, 10.203], [1.568, 6.301, 10.242], [3.104, 3.595, 10.257], [0.01, 3.572, 10.35], [-2.91, 3.364, 12.127], [-1.643, 6.484, 12.184], [-6.432, 3.283, 12.185], [1.762, 6.725, 12.201], [3.481, 3.875, 12.23], [-1.496, 0.916, 12.388], [-0.279, 3.212, 12.473], [-2.086, 4.918, 14.388], [2.523, 5.86, 14.632], [3.061, 3.036, 14.557], [0.984, 1.381, 14.683], [-1.652, 2.272, 14.636], [-4.223, 3.171, 14.663], [-0.052, 6.756, 14.722], [5.119, 4.928, 14.665], [0.563, 4.132, 14.662], [-0.841, 4.484, 16.876], [-5.471, 3.586, 16.967], [3.821, 5.355, 16.925], [-1.362, 7.202, 17.0], [1.778, 3.592, 16.951], [-2.893, 2.699, 16.974], [1.234, 6.34, 16.962], [-3.398, 5.411, 16.921], [-0.316, 1.85, 16.939], [-2.417, 6.289, 19.269], [0.691, 2.711, 19.256], [-3.965, 1.813, 19.267], [2.823, 4.485, 19.259], [-1.836, 3.598, 19.266], [-6.495, 2.704, 19.272], [0.196, 5.387, 19.254], [-4.45, 4.496, 19.281], [-1.353, 0.912, 19.235], [0.437, 4.035, 21.576], [-4.219, 3.144, 21.586], [5.093, 4.942, 21.576], [-0.033, 6.748, 21.571], [3.073, 3.168, 21.585], [-1.584, 2.26, 21.58], [2.533, 5.834, 21.561], [-2.127, 4.946, 21.573], [0.98, 1.364, 21.571], [-0.846, 4.461, 23.874], [-5.5, 3.581, 23.902], [3.823, 5.386, 23.936], [-1.345, 7.184, 23.853], [1.755, 3.607, 23.864], [-2.909, 2.699, 23.87], [1.255, 6.32, 23.874], [-3.42, 5.414, 23.9], [-0.314, 1.815, 23.935]]}}], "notes_on_the_results": {"notes": ["the search could add or remove atoms at the chemical potentials given, as if from a reservoir, and the interface energy includes what that gained; had the two crystals been their only source, with pure elements left over, the same cells would give 2.68 J/m², or less if those elements reacted in turn"]}, "run_times": ["structure search with the learned potential PET-MAD, 3 runs (189 to 255 atoms): 971 to 1,263 s each on 16 vCPUs (AMD EPYC, Intel Xeon).", "r²SCAN relaxation in our DFT code, 2 runs (189 to 196 atoms): 242 to 252 s each on 16 vCPUs (AMD EPYC).", "r²SCAN single point in our DFT code (189 atoms): 717 s on 16 vCPUs (AMD EPYC).", "r²SCAN single point in our DFT code (196 atoms): 201 s on 16 vCPUs (AMD EPYC)."]}